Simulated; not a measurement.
{"formula": "Ba3SrTe2O9", "space_group": "P-3m1", "property": "band gap", "method": {"name": "HSE06, without phonons or spin–orbit coupling, but for the values that name the coupling", "program": "dft", "known_error": "In our tests HSE06 closed several narrow gaps, of up to 0.3 eV, and an optical one of 0.75 eV. A zero can also be false where the real crystal has a lower symmetry."}, "notes": ["The calculation keeps the crystal's symmetry, so it could miss a gap that needs orbitals or charges to order, or atoms to pair."], "caution": "The crystal's structure or ground state is in some doubt; see the notes after the results.", "values": {"band_gap_eV": 0.0, "band_gap_with_spin_orbit_eV": 0.0}, "structure": {"cell": {"a": 6.115, "c": 7.451}, "sites": [["Ba", "1a", 0, 0, 0], ["Ba", "2d", "1/3", "2/3", 0.3204], ["Sr", "1b", 0, 0, 0.5], ["Te", "2d", "1/3", "2/3", 0.8324], ["O", "3e", 0.5, 0, 0], ["O", "6i", 0.1823, 0.8177, 0.6862]], "relaxed_in": "r²SCAN", "starting_structure": "a calculated one from the Alexandria database"}, "ground_state": {"method": "r²SCAN", "program": "dft", "energy_above_hull_meV_per_atom": 100, "band_gap_eV": 0.0, "band_gap_with_spin_orbit_eV": 0.0, "magnetic_order": "none"}, "notes_on_the_results": {"notes": ["The valence and conduction bands overlap, by at least 0.24 eV.", "When HSE06 is made self-consistent with spin–orbit coupling, any gap is still under 0.05 eV.", "The remaining notes are on the crystal's structure and ground state.", "The ground state's bands, in r²SCAN, touch or overlap only slightly, and that functional can close a real gap."]}, "run_times": {"this_property": ["HSE06 single point with band energies (15 atoms, 100 k-points, bands at 5 k-points): 36 s on 16 vCPUs (AMD EPYC).", "HSE06+SOC single point with band energies (15 atoms, 100 k-points, bands at 2 k-points): 2.9 min on 32 vCPUs (AMD EPYC).", "Together these used 1.7 vCPU-hours."]}}